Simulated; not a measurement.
{"formula": "Mn2Ga5", "space_group": "P4/mbm", "property": "relaxed structure and formation energy", "method": {"name": "r²SCAN", "program": "dft", "known_error": "On magnetic metals in our tests, it missed measured formation enthalpies by 0.08 eV per atom and volumes by 2% on average."}, "notes": ["A learned potential took the relaxation's first steps, and DFT finished it. No distortion of lower symmetry was looked for, except any that an order of spins or orbitals brings, so the crystal may be unstable against one.", "The hull is built from a list of measured and predicted phases of these elements, in the same method. Most of those were relaxed by a learned potential and then loosely by DFT, which in a few left the potential's cell as it was.", "In our tests the cohesive energies of 22 transition metals missed by 0.4 eV per atom on average, and a compound carries its elements' errors in proportion.", "The states at the Fermi level are averaged over about 0.1 eV.", "A label such as Ga1 counts that element's sites, in the structure's order.", "The formation energy is relative to antiferromagnetic δ-Mn (lower in r²SCAN than its usual form) and α-Ga.", "Our list of phases has no other structure of this formula, so none was compared.", "r²SCAN can give a metal moments that are too large, or that the real one lacks, and can choose the wrong order."], "caution": "Some of these results are doubtful; see the notes after them.", "values": {"formation_energy_eV_per_atom": -0.149, "energy_above_hull_meV_per_atom": 18, "cohesive_energy_eV_per_atom": 3.1, "band_gap_eV": 0.0, "states_at_fermi_level_per_eV_per_atom": 0.35, "unenhanced_sommerfeld_coefficient_mJ_per_K2_per_mol_of_atoms": 0.83, "density_g_per_cm3": 7.32, "volume_Å3_per_atom": 14.85, "magnetic_order": "ferromagnetic", "kind_of_order_is_decided_in_this_method": false, "net_moment_μB_per_formula_unit": 5.13, "dimensions_of_bonding": 3, "is_polar": false, "nearest_neighbours_Å": {"Mn–Ga": 2.6}, "neighbours": {"Mn": "10 Ga (2 at 2.60, 4 at 2.64 and 4 at 2.72 Å) and 2 Mn at 2.70 Å", "Ga1": "4 Mn at 2.60 Å and 6 Ga (4 at 2.64 and 2 at 2.70 Å)", "Ga2": "4 Mn (2 at 2.64 and 2 at 2.72 Å) and 6 Ga at 2.64 to 2.85 Å"}, "lowest_mixture_of_other_formulas": [{"formula": "MnGa4", "space_group": "Im-3m", "share_of_atoms": 0.714, "formation_energy_eV_per_atom": -0.14, "structure_is_from": "the Materials Project"}, {"formula": "MnGa", "space_group": "P4/mmm", "share_of_atoms": 0.286, "formation_energy_eV_per_atom": -0.236, "structure_is_from": "the Materials Project"}], "energy_above_that_mixture_meV_per_atom": 18}, "measured": ["Measured at an unlisted temperature: a = 8.859 Å and c = 2.709 Å (Kim et al., Journal of the American Chemical Society, 2008; COD 4107348). The relaxed volume is 2.2% smaller. In the measured cell, the relaxed fractional coordinates put every atom within 0.02 Å of its measured place.", "Measured: saturation moment per atom 0.3871 μB (magnetisation measurement).", "Measured: volume 15.19 Å³/atom (293 K, diffraction)."], "structure": {"cell": {"a": 8.781, "c": 2.696}, "sites": [["Mn", "4g", 0.1793, 0.6793, 0], ["Ga", "2c", 0, 0.5, 0.5], ["Ga", "8j", 0.0639, 0.2064, 0.5]], "relaxed_in": "r²SCAN", "before_relaxation": {"source": "a measured one from the Crystallography Open Database", "space_group": "P4/mbm", "cell": {"a": 8.859, "c": 2.709}, "sites": [["Mn", "4g", 0.1782, 0.6782, 0], ["Ga", "2c", 0, 0.5, 0.5], ["Ga", "8j", 0.0635, 0.2046, 0.5]]}}, "notes_on_the_results": {"notes": ["The relaxed crystal is itself among the listed phases, one from the Materials Project, and the Materials Project or the COD lists a sample in its space group.", "The magnetic order is undecided, since the lowest states are too close to rank with confidence."]}, "run_times": {"relaxation_and_ground_state": ["r²SCAN single point, 3 runs (14 atoms): from 19 s (256 k-points, light settings) to 52 s (256 k-points, spin-polarised, light settings) on 4 vCPUs (Intel Xeon), summing to 1.7 min.", "r²SCAN single point, 14 runs (spin-polarised): from 22 s (14 atoms, 320 k-points, light settings) to 2.9 min (56 atoms, 64 k-points, light settings) on 16 vCPUs, summing to 13 min.", "r²SCAN relaxation, 4 runs (spin-polarised): from 68 s (14 atoms, 180 k-points, 5 steps) to 8.6 min (28 atoms, 126 k-points, 5 steps) on 16 vCPUs, summing to 17 min.", "r²SCAN single point with band energies (14 atoms, 416 k-points, bands at 133 k-points, spin-polarised): 74 s on 16 vCPUs (AMD EPYC).", "Together these used 8.5 vCPU-hours."]}}